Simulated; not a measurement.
{"formula": "CdPtF6", "space_group": "P-31c", "property": "refractive index and optical absorption", "method": {"name": "r²SCAN by independent particles, moved to HSE06's gap, without excitons, local fields, phonons or spin–orbit coupling", "program": "dft", "known_error": "In our tests on 54 crystals with direct gaps over 1.2 eV, it missed the refractive index measured below the gap by 3% on average, while Abbe numbers were about a quarter too high, and absorption near the edge was often only half the measured."}, "notes": ["If p, d or f levels of Pt form a band edge, spin–orbit coupling mixes them, which can brighten a weak or forbidden transition, though not one that parity forbids.", "If this gap lies between the filled and the empty d levels of Pt, excitations within that shell can absorb light far below it.", "The onsets share the error of HSE06's gap. We have no test on such crystals, and in our tests on nine compounds of Pd, Pt or Ir without moments, none an oxide, fluoride or chloride, HSE06 missed the measured gap by 0.3 eV on average, either way.", "The remaining notes are on the crystal's structure and ground state.", "In our tests on compounds of Rh, Ir, Pd, Pt or Au with oxygen or a halogen, the gap in r²SCAN was typically 30 to 50% narrower than HSE06's, which may itself be too wide.", "With spin–orbit coupling a gap in r²SCAN is usually too narrow, so it needn't be nearer the real one than the gap without."], "caution": "Some of these results are doubtful; see the notes after them.", "structure": {"cell": {"a": 5.076, "c": 9.846}, "sites": [["Cd", "2c", "1/3", "2/3", 0.25], ["Pt", "2b", 0, 0, 0], ["F", "12i", 0.0124, 0.3153, 0.6163]], "relaxed_in": "r²SCAN", "starting_structure": "a calculated one from the Alexandria database"}, "values": {"refractive_index_at_long_wavelengths": 1.68, "electronic_permittivity": 2.83, "refractive_index_at_589_nm": 1.71, "refractive_index_at_589_nm_by_polarisation": {"across c": 1.7, "along c": 1.72}, "birefringence_at_long_wavelengths": 0.023, "birefringence_at_589_nm": 0.025, "abbe_number": 39, "onset_of_direct_absorption_at_1_per_μm_eV": 4.66, "onset_above_band_gap_eV": 0.24, "onset_of_direct_absorption_at_10_per_μm_eV": 4.91, "direct_absorption_at_589_nm_per_μm": 0, "efficiency_of_an_ideal_solar_cell_0.5_μm_thick_by_direct_absorption_percent": 0.0}, "ground_state": {"method": "r²SCAN", "program": "dft", "energy_above_hull_meV_per_atom": 0, "magnetic_order": "none"}, "notes_on_the_results": {"notes": ["Every transition is moved up by 1.64 eV, which makes the least direct gap 4.44 eV, as in HSE06. That is also its band gap, to within 0.02 eV.", "The transition across r²SCAN's least direct gap, at M, is forbidden or nearly so: its Kane energy 2|p|²/m is under 0.01 eV. The first transition at that point whose mean Kane energy is 1 eV or more lies 2.52 eV higher.", "The polarisations' onsets lie close together: their spread, from where one reaches 1 per μm to where all do, is 0.02 eV.", "Up to 11 eV, the mean ε₂, smoothed by 0.1 eV, has peaks of 1.0 at 5.1 eV, 3.6 at 7.6 eV and 5.7 at 8.6 eV.", "Spin–orbit coupling, which is left out, narrows the least direct gap by 0.16 eV, and may move the onsets by as much."]}, "run_times": {"this_property": ["HSE06 single point with band energies (16 atoms, 48 k-points, bands at 3 k-points): 34 s on 16 vCPUs (Intel Xeon).", "r²SCAN single point with independent-particle optics (16 atoms, 75 k-points, 138 bands, k·p interpolation between the k-points): 44 s on 4 vCPUs (Intel Xeon).", "r²SCAN single point with independent-particle optics (16 atoms, 75 k-points, 1 k-point for the optics, 36 empty bands): 16 s on 4 vCPUs (Intel Xeon).", "Together these used 13 vCPU-minutes."]}}